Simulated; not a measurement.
{"formula": "Rh2CrGe", "space_group": "I4/mmm", "property": "magnetocrystalline anisotropy and orbital moments", "method": {"name": "r²SCAN with spin–orbit coupling, in the projected form, by second variation, summed by tetrahedra", "program": "dft", "known_error": "On 20 ferromagnetic metals in our tests, given their measured structures and orders, it had the measured easy direction for 16 and the anisotropy constant within a factor of two for 10, but another order can reverse its sign. r²SCAN has no unique form for spins that can tilt. On 60 random magnets with small cells, in the DFT code but with smearing, older PAW data and coarser k-meshes, the spin–orbit part in its multicollinear form, which we trust less, differed from the projected form's by a median of 21%, and had the other sign for 6. In the projected form, second variation came within 10% of self-consistent runs for 56 of the 58 of those that had both."}, "notes": ["The anisotropy is for 0 K, and includes the dipolar energy. We haven't tested the orbital moments against measurements.", "The remaining notes are on the crystal's structure and ground state.", "r²SCAN can give a metal moments that are too large, or that the real one lacks, and can choose the wrong order."], "values": {"anisotropy_constant_MJ_per_m3": -2.94, "anisotropy_energy_meV_per_magnetic_atom": -1.0, "easy_plane_at_right_angles_to": "c", "direction_is_clear_of_the_k_point_error": true, "orbital_moments_μB": {"spins along c": {"Cr": 0.005}, "spins along a": {"Cr": 0.018}}}, "structure": {"cell": {"a": 3.938, "c": 7.015}, "sites": [["Rh", "4d", 0, 0.5, 0.25], ["Cr", "2a", 0, 0, 0], ["Ge", "2b", 0, 0, 0.5]], "relaxed_in": "r²SCAN", "starting_structure": "a calculated one from the Alexandria database"}, "ground_state": {"method": "r²SCAN", "program": "dft", "energy_above_hull_meV_per_atom": 0, "magnetic_order": "antiferromagnetic"}, "notes_on_the_results": {"notes": ["In the calculated order, spins are parallel out to 3.94 Å, and opposed in all of the Cr–Cr pairs at 4.48 Å and in none at 5.57 Å. The real crystal's pattern can be another.", "Spin–orbit coupling is added to the collinear state by second variation. In r²SCAN the spin moments within atomic spheres are Cr ±2.85, Ge ±0.07 μB.", "The spins lie in the plane at right angles to c. Along c they cost 1.00 meV per magnetic atom more, so K = −2.94 MJ/m³, to within about 0.03 from the k-points and how they are summed.", "In meV per magnetic atom, the energy along a less that along c is made of −0.94 from spin–orbit coupling in second variation with smearing, −0.02 from removing the smearing and −0.04 from the dipolar fields between the atoms (without a sample's shape). Half the change in each element's spin–orbit energy is Rh −0.95, Cr −0.01, Ge +0.02. That splits what two elements cause together equally between them, and would add up to the first part if second order were exact.", "Orbital moments are means over a site's atoms, projected on orthogonalised (Löwdin) atomic orbitals, in second variation, and positive where parallel to the atom's spin.", "The dipolar part is summed over the spin density of the run without spin–orbit coupling. It leaves out each atom's field on itself, taking an atom to be all the points that lie nearest to it.", "In its projected form, r²SCAN sees the spin density only along the direction that is being tested, so a tilt of the spins away from that direction has no exchange field.", "The finest k-mesh has 3,456 points. The directions' energies are summed on it by tetrahedra, which have no smearing but converge more slowly with the k-mesh. The density, the spin and orbital moments and the elements' shares have a Gaussian smearing of 0.1 eV. The PAW data and the cutoff, of 528 eV, are the defaults of the DFT code."]}, "run_times": {"this_property": ["r²SCAN single point (8 atoms, 432 k-points, spin-polarised): 18 s on 4 vCPUs (Intel Xeon).", "NumPy and SciPy, dipolar sum over the spin density: 5 s on 4 vCPUs (Intel Xeon).", "r²SCAN single point with force-theorem magnetic anisotropy, continued from the converged state (8 atoms, 432 k-points, 3,456-point k-mesh for the non-self-consistent bands, spin-polarised): 2.8 min on 4 vCPUs (Intel Xeon).", "Together these used 13 vCPU-minutes."]}}